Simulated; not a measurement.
{"formula": "Mg2In9Bi", "space_group": "P4/mmm", "property": "plasma frequency and Fermi velocity", "method": {"name": "r²SCAN", "program": "The DFT code and BoltzTraP2 26.3.1", "known_error": "In our tests on 28 metals, its plasma frequencies missed the measured ones by 13% in the median and were mostly too high, most of all in the magnets Fe and FeSn, at 1.7 and 2.6 times the measured."}, "notes": ["BoltzTraP2 interpolated the bands from 8100 irreducible k-points. The sums over the Fermi surface are at 300 K, without spin–orbit coupling. The plasma frequency is Drude's, unscreened. All electrons are taken to have one mean free path λ, which isn't calculated. Correlations that make electrons heavier are left out."], "values": {"plasma_frequency_eV": 6.92, "rms_fermi_velocity_1e5_m_per_s": 10.4, "resistivity_times_mean_free_path_1e-16_ohm_m2": 11.4, "lowest_plasma_frequency_eV": 6.18, "highest_plasma_frequency_eV": 7.26, "resistivity_times_mean_free_path_along_best_axis_1e-16_ohm_m2": 10.5, "resistivity_times_mean_free_path_along_worst_axis_1e-16_ohm_m2": 13.6}, "structure": {"cell": {"a": 4.537, "c": 14.927}, "sites": [["Mg", "2g", 0, 0, 0.3421], ["In", "1c", 0.5, 0.5, 0], ["In", "2e", 0, 0.5, 0.5], ["In", "2h", 0.5, 0.5, 0.3426], ["In", "4i", 0, 0.5, 0.182], ["Bi", "1a", 0, 0, 0]], "relaxed_in": "r²SCAN", "starting_structure": "a calculated one from the Alexandria database"}, "ground_state": {"method": "r²SCAN", "program": "dft", "energy_above_hull_meV_per_atom": 78, "magnetic_order": "none"}, "notes_on_the_results": {"notes": ["The plasma frequency is 7.26 eV in the ab plane and 6.18 along c, with a root mean square of 6.92. On their own k-mesh, these sums have 0.44 states per eV and atom at the Fermi level.", "The resistivity times λ is 10.5 × 10⁻¹⁶ Ω m² in the ab plane and 13.6 along c, with a harmonic mean of 11.4."]}, "run_times": {"this_property": ["r²SCAN single point with band energies (12 atoms, 144 k-points, bands at 40 k-points): 15 s on 4 vCPUs (AMD EPYC).", "r²SCAN single point with band energies, 17 runs (12 atoms, 144 k-points): from 11 s (bands at 84 k-points) to 73 s (bands at 1,620 k-points) on 16 vCPUs, summing to 12 min.", "BoltzTraP2, band interpolation and Boltzmann transport, 6 runs (12 atoms, 11 bands): from 12 s (40 irreducible k-points) to 94 s (3,003 irreducible k-points) on 4 vCPUs (AMD EPYC), summing to 3.0 min.", "BoltzTraP2, band interpolation and Boltzmann transport (12 atoms, 11 bands, 8,100 irreducible k-points): 5.2 min on 32 vCPUs (AMD EPYC).", "Together these used 6.3 vCPU-hours."]}}